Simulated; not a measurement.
{"material": "amorphous Hf₅₄Y₄₆ oxide", "nominal_atomic_percent": {"Hf": 19.49, "O": 63.9, "Y": 16.61}, "how_its_cells_were_made": "The learned potential PET-MAD-S 1.6 cooled 6 melts of about 97 atoms (starting temperature 4400 to 4500 K) at 98 to 860 K/ps, with its pressure corrected to DFT's, to 45% of their starting temperature, and then to 300 K in a few ps. VASP, in r²SCAN+rVV10 without spin, then relaxed each glass's atoms and volume at 0 K. Springs kept the hot anions from pairing. So fast a quench leaves more disorder than a real glass has, and the composition may really crystallise or unmix.", "cell": "Number 1 of 6. One cell's values scatter about the glass's.", "atoms_in_the_cell": {"Hf": 19, "O": 62, "Y": 16}, "structure": {"method": "A learned potential's quench, last relaxed in r²SCAN+rVV10 by our DFT code.", "cubic_cell_side_angstrom": 10.869, "positions_angstrom": {"Hf": [[10.47, 3.45, 7.34], [4.59, 6.32, 9.45], [4.68, 0.48, 7.43], [10.02, 9.31, 9.35], [9.9, 10.08, 6.29], [3.69, 9.37, 10.46], [9.86, 7.18, 2.01], [5.43, 3.0, 9.42], [7.46, 4.29, 0.99], [4.98, 6.34, 3.11], [4.82, 2.2, 4.56], [8.04, 4.69, 4.14], [7.59, 2.27, 6.54], [1.78, 1.45, 5.01], [8.84, 10.16, 1.94], [1.21, 8.38, 3.99], [6.06, 5.16, 6.7], [0.81, 10.32, 1.0], [3.83, 9.99, 3.11]], "O": [[1.4, 3.87, 1.29], [5.13, 2.74, 2.68], [3.38, 5.24, 2.71], [3.46, 7.25, 7.9], [4.5, 2.1, 0.08], [0.89, 4.87, 6.44], [7.03, 2.47, 0.06], [1.22, 2.08, 6.87], [3.12, 7.49, 10.59], [2.68, 9.53, 4.73], [3.47, 10.41, 8.76], [6.24, 6.6, 8.09], [6.05, 1.14, 5.92], [6.27, 1.14, 8.57], [0.17, 0.25, 4.89], [4.94, 6.07, 5.27], [10.43, 7.58, 8.29], [6.62, 5.23, 2.82], [2.63, 5.3, 9.62], [1.42, 9.4, 10.1], [10.49, 9.06, 2.83], [8.26, 8.01, 9.7], [4.67, 10.16, 1.16], [8.01, 8.43, 2.47], [2.21, 9.28, 2.03], [10.36, 0.51, 10.1], [7.54, 10.47, 0.43], [0.87, 6.71, 2.73], [8.27, 6.24, 0.92], [9.11, 3.98, 10.71], [10.34, 0.81, 1.88], [2.23, 6.92, 4.93], [5.44, 9.53, 6.65], [3.58, 0.91, 5.86], [2.91, 1.08, 3.25], [8.61, 10.2, 8.24], [9.45, 6.07, 3.76], [5.14, 6.98, 1.25], [1.82, 1.08, 0.35], [3.79, 2.17, 8.32], [7.83, 0.5, 3.1], [6.84, 3.59, 7.86], [0.7, 3.14, 9.07], [7.73, 5.82, 5.81], [8.28, 8.69, 6.1], [9.08, 3.31, 5.47], [10.84, 8.43, 5.53], [0.09, 6.58, 0.17], [5.86, 4.82, 10.47], [0.72, 2.85, 4.03], [4.59, 4.65, 8.13], [4.96, 8.37, 3.77], [5.36, 8.48, 9.74], [10.01, 9.1, 0.51], [9.12, 2.06, 7.87], [8.5, 3.39, 2.59], [8.53, 0.58, 5.6], [6.4, 3.54, 5.19], [3.22, 3.36, 5.15], [9.48, 5.08, 7.81], [0.33, 10.19, 7.78], [5.34, 0.3, 3.63]], "Y": [[2.59, 3.91, 7.7], [6.84, 8.1, 0.6], [8.23, 1.11, 9.62], [1.61, 7.22, 8.97], [3.11, 2.58, 1.62], [1.74, 4.86, 4.3], [6.86, 10.09, 4.84], [9.7, 6.68, 6.22], [1.52, 0.83, 8.85], [9.27, 6.01, 9.73], [2.06, 5.91, 1.0], [6.04, 1.07, 1.51], [10.83, 2.7, 0.3], [3.91, 7.94, 5.89], [9.64, 1.77, 3.85], [6.97, 8.65, 8.02]]}}, "density": {"method": "The volume that VASP's r²SCAN+rVV10 gave after the learned potential's quench.", "known_error": "It was 4% from the measured density (root mean square) in 45 oxide glasses and dense films.", "g_per_cm3": 7.51}, "thermal_conductivity": {"method": "Calculated by the harmonic theory of Allen and Feldman, in r²SCAN+rVV10 without spin, by our plane-wave PAW DFT code. That relaxed the cell's atoms again at its volume, to 0.003 eV/Å, and found its force constants by perturbation theory, at 500 eV and Γ. They were interpolated to 4×4×4 wavevectors, with the long-ranged forces of the Born charges. A mode's diffusivity sums its couplings to the others by the heat flux, and we gave that sum's delta function a Gaussian's standard deviation of 1.1 meV, which is four spacings of the lower half of the modes. The modes have Bose–Einstein statistics, and the structure is frozen at every temperature. Anharmonicity, the long free paths of sound waves, any electrons' heat and a film's interfaces are left out.", "known_error": "It usually reads low, and it failed its check on films. For about 55 bulk oxide glasses at room temperature, it gave a median 0.8 of the measured value, and 0.65 to 1.1 for eight in ten. About a quarter of those were measured as diffusivities, which we multiplied by our own heat capacities. For 19 oxide and nitride films the median was 0.8 too, but that range was 0.5 to 1.6, and it predicted the changes between one laboratory's films no better than assuming none. In–Zn and In–Ga–Zn oxides read 0.45 to 0.75, and no oxide of Hf or Zr could be checked. Other temperatures are nearly unchecked, and the cold values can be much lower still, as Si₃N₄'s was at 100 K.", "at_300_k_w_per_m_k": 0.86, "along_x_y_and_z_at_300_k_w_per_m_k": [0.907, 0.798, 0.874], "by_temperature_w_per_m_k": {"100 K": 0.439, "150 K": 0.603, "200 K": 0.721, "250 K": 0.803, "300 K": 0.86, "400 K": 0.929, "500 K": 0.967, "600 K": 0.989}}, "dielectric_response": {"method": "Perturbation theory in r²SCAN+rVV10 by our DFT code, on a shifted 2×2×2 mesh, with the ions' part from the harmonic modes at Γ. One soft mode can dominate that part in a cell.", "known_error": "These weren't themselves checked against measurements. In 356 oxide cells both constants were a median 2% above those of a method in VASP, whose static constant erred by about 25% against measured oxides. That one was 1.6 to 1.8 times too high for five of nine films with much La or Zr, and only 0.4 to 0.6 of the four highest measured constants, those of Nb₂O₅, SrTa₂O₆, LaLuO₃ and a bismuth borate.", "electronic_dielectric_constant": 4.15, "static_dielectric_constant": 20.2, "mean_born_charges_e": {"Hf": 4.81, "O": -2.47, "Y": 3.86}}, "notes_on_the_results": {"remarks": ["2 of the 6 melts showed Bragg peaks at first, and ended amorphous only when cooled again, faster."]}, "run_times": ["r²SCAN+rVV10 relaxation, perturbation theory with a field and Allen–Feldman sums in our DFT code (97 atoms): 702 s on 16 vCPUs (AMD EPYC)."]}